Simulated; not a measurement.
{"formula": "Mg2RhGa", "space_group": "P6_3/mmc", "property": "optical response and colour of a metal", "method": {"name": "r²SCAN", "program": "dft", "known_error": "In our tests on 21 metals, its reflectance near 633 nm missed the measured one by 4 percentage points in the median, but by 19 to 28 in copper, TiN and AuAl₂, and in an earlier test by 38 in VN."}, "notes": ["The spectrum is that of independent particles, without local fields or spin–orbit coupling. The free electrons' damping isn't calculated, but taken as 0.1 eV. The transitions between bands are smeared by 0.1 eV, and their lifetimes, which would smooth peaks and dips, are left out.", "A reflectance is a flat surface's at normal incidence, and the colour is that of its mirror reflection in daylight. They and ε are means over polarisations. The film is free-standing and has that mean ε, and the sunlight is AM1.5G. The sphere is far smaller than the wavelength, and a value for a range is a mean over photon energy. The dip is the lowest clear local minimum from 390 to 750 nm, and its place is only rough.", "The lowest plasmon is taken as the first energy at which ε₁ rises through zero with an ε₂ under 2, or under 5 if that zero is sharp. The strongest peak of energy loss can lie far higher. Over 8 eV ε₁ often grazes zero, so the plasmon can be many eV wide, and another zero could have counted. Its energy hasn't been tested against measurement."], "structure": {"cell": {"a": 4.323, "c": 8.635}, "sites": [["Mg", "4f", "1/3", "2/3", 0.5832], ["Rh", "2c", "1/3", "2/3", 0.25], ["Ga", "2b", 0, 0, 0.25]], "relaxed_in": "r²SCAN", "starting_structure": "a calculated one from the Alexandria database"}, "values": {"unscreened_plasma_energy_of_free_electrons_eV": 5.72, "least_unscreened_plasma_energy_over_polarisations_eV": 4.33, "polarisation_of_plasmon_and_onset": "across c", "lowest_plasmon_eV": 14.18, "interband_onset_eV": null, "reflectance_percent": {"450 nm": 55, "550 nm": 56, "633 nm": 52, "650 nm": 53}, "permittivity_at_633_nm": {"ε1": -1.1, "ε2": 12}, "dip_in_reflectance": {"wavelength_nm": 630, "reflectance_percent": 52}, "interband_ε2": {"0.5 eV": 38, "0.75 eV": 24, "1 eV": 19, "1.25 eV": 16, "1.5 eV": 10, "2 eV": 13, "3 eV": 6.8, "5 eV": 5.6}, "plasmonic_quality_−ε1/ε2_at_633_nm": 0.09, "colour_CIELAB": {"L*": 79, "a*": -4, "b*": 0, "C*": 4}, "sunlight_absorbed_by_an_opaque_piece_percent": 37, "daylight_through_a_10_nm_film_percent": 30, "width_of_hyperbolic_range_eV": 0.09, "absorption_of_a_small_sphere_in_water_um2_per_um3": {"400 to 700 nm": 23, "700 to 1350 nm": 7.4}, "mean_interband_ε2_from_800_to_2500_nm": 20}, "ground_state": {"method": "r²SCAN", "program": "dft", "energy_above_hull_meV_per_atom": 11, "magnetic_order": "none"}, "notes_on_the_results": {"notes": ["The free electrons' plasma energy is 5.72 eV (6.3 across c and 4.3 along c). The plasmon is given for light polarised across c, where the crystal conducts best. That polarisation's ε₁ first rises through zero at 3.50 eV, but with an ε₂ of 5.5 that is too damped to count as a plasmon. The lowest zero that is sharp, or has little loss, is the plasmon at 14.18 eV. By axis, the lowest plasmons are: none under 8 eV (a zero at 3.50 eV is too damped) across c and 1.48 eV along c.", "Up to 8 eV, the mean ε₂ of the transitions between bands has local peaks of 15 at 2.2 eV and 9.2 at 3.9 eV. For light polarised across c, the ε₂ of the transitions between bands is already over 1 at 0.3 eV, the lowest energy that is looked at, so no onset is given. A clear window, in which it stays under 1 just above the plasmon, is looked for only where the plasmon lies under 5 eV.", "At 633 nm, by axis, ε is −6.6 + 13i across c and 9.9 + 11i along c. Depending on the polarisation, it reflects 59% across c and 39% along c, a contrast of 20 points.", "Between 0.5 and 5 eV, a small sphere of it in water absorbs with its most prominent peak at 3.32 eV, where its cross-section for each volume is 51 μm² per μm³ and ε is −2.0 + 5.3i for the polarisation that absorbs most. By 5 eV that cross-section has risen further, to 84. The sphere's plasmon needs ε₁ near −3.5 and a small ε₂.", "From 1.61 eV to 1.70 eV the crystal is hyperbolic: ε₁ is negative for one polarisation and positive for another, and in both larger in size than ε₂. The loss matters least at 1.65 eV, where ε is −14 + 12i across c and 5.6 + 4.9i along c. Its lower end is set by the positive ε₁, and just beyond it ε is 4.2 + 4.3i along c. Its upper end is set by the negative ε₁, and just beyond it ε is −12 + 12i across c."]}, "run_times": {"this_property": ["r²SCAN single point with independent-particle optics (8 atoms, 500 k-points, 52 empty bands, k·p interpolation between the k-points): 14 min on 4 vCPUs (AMD EPYC)."]}}